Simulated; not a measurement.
{"formula": "HfPt9Zn2", "space_group": "P4/mmm", "property": "orbital make-up of the electronic states", "method": {"name": "r²SCAN, with Löwdin's projections of the states", "program": "our DFT code", "known_error": "In our tests on 61 crystals, our DFT code and VASP agreed within 0.05 eV on a centre and 1 point on a share nine times in ten, but another choice of orbitals often changes a share by 10 to 60% of itself, and typically moves a centre by 0.1 eV, or by 0.3 for an early metal's d and 0.7 for a metal's p."}, "notes": ["Our DFT code projects the states on free atoms' orbitals, made orthogonal by Löwdin's method, and our own script averages over energy, so counts and shares are approximate.", "A shell's centre is the mean energy of the middle 80% of its filled states, over all its element's atoms, and its marks are the means around their 10% and 90% points. Its count includes its share of the bonds, so a formally empty shell has one too.", "In our tests against measurement (in arXiv:1505.05245 and arXiv:2007.11150), r²SCAN put the d states of Zn and Cd 1.6 to 3.2 eV too high.", "Energies are from the Fermi level, and states are counted down to −12 eV, or −17 for Hf 5d and Zn 3d. A shell may have gaps between its marks, so its centre is a mean and needn't be a level. Weight in a distant band can pull a mark far out, and the centre too.", "Densities of states are of both spins, and are converged to about 5%, except beside narrow peaks and in dips. Those at the Fermi level are averaged over about 0.1 eV, so beside a steep edge they take in its tail.", "The rest of the states lies in shells that aren't named, such as most elements' outer s, or in no orbital, as between the atoms. Most metals' empty p shells aren't projected on, so their neighbours' counts and shares take in part of that weight.", "These states are calculated without spin–orbit coupling, which would split Hf 5d and Pt 5d."], "values": {"filled_shells": {"Hf 5d": {"electrons_per_atom": 3.0, "centre_eV": -3.79, "lower_mark_eV": -6.4, "upper_mark_eV": -0.9}, "Pt 5d": {"electrons_per_atom": 9.0, "centre_eV": -3.41, "lower_mark_eV": -6.0, "upper_mark_eV": -1.1}, "Zn 3d": {"electrons_per_atom": 10.0, "centre_eV": -7.02, "lower_mark_eV": -7.4, "upper_mark_eV": -5.7}}, "states_at_the_fermi_level_per_eV_per_atom": 0.7, "mean_states_per_eV_per_atom_in_ranges_from_the_fermi_level": {"−1.5 to 0 eV": 0.88, "−0.3 to 0 eV": 0.71, "0 to 0.3 eV": 0.66, "0 to 1.5 eV": 0.25}, "shares_at_the_fermi_level_percent": {"Pt 5d": 81, "Hf 5d": 3, "the rest": 15}, "states_at_the_fermi_level_per_eV_per_atom_of_its_element": {"Hf 5d": 0.27, "Pt 5d": 0.76, "Zn 3d": 0.013}}, "structure": {"cell": {"a": 3.945, "c": 11.724}, "sites": [["Hf", "1a", 0, 0, 0], ["Pt", "1c", 0.5, 0.5, 0], ["Pt", "2e", 0, 0.5, 0.5], ["Pt", "2h", 0.5, 0.5, 0.3357], ["Pt", "4i", 0, 0.5, 0.1711], ["Zn", "2g", 0, 0, 0.3405]], "relaxed_in": "r²SCAN", "starting_structure": "a calculated one from the Alexandria database"}, "ground_state": {"method": "r²SCAN", "program": "our DFT code", "energy_above_hull_meV_per_atom": 7, "magnetic_order": "none"}, "notes_on_the_results": {"notes": ["Within 1.5 eV of the Fermi level the density of states, per eV and atom and averaged over about 0.1 eV, is highest (1.37) at the lower end of that range. Within 1.5 eV of the Fermi level it is lowest (0.070) at +0.80 eV."]}, "run_times": {"this_property": ["Our DFT code, r²SCAN single point with density of states (12 atoms, 243 k-points, 1,734-point k-mesh for the density of states): 23 s on 16 vCPUs (AMD EPYC)."]}}